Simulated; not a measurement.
{"formula": "GaVO4", "space_group": "I-4", "property": "phonon spectrum", "method": {"name": "harmonic phonons by finite displacements in r²SCAN", "program": "Our DFT code for the forces and phonopy 4.13 for the interpolation, with our own scripts for the force constants and sums", "known_error": "In our tests of r²SCAN, 11 of 136 crystals with a measured structure had an imaginary mode, and in 7 crystals whose lowest mode was at 20i to 73i cm⁻¹, VASP's lay within 9 cm⁻¹ of it."}, "notes": ["The LO–TO splitting is from Born charges and ε∞ found by perturbation theory in our DFT code with r²SCAN.", "The optical frequencies at Γ are without the shift of the longitudinal modes.", "The zone's boundary is listed only where a wave doubles the cell.", "A negative frequency is an imaginary one.", "Wavevectors q are in the reciprocal axes of the conventional cell.", "The remaining notes are on the crystal's structure and ground state.", "In our tests on thirteen oxides of pentavalent V, the gap in r²SCAN was from 13% narrower than the measured one to 30% wider, and more often wider."], "caution": "Some of these results are doubtful; see the notes after them.", "values": {"has_imaginary_modes": null, "highest_frequency_cm-1": 1025, "optical_frequencies_at_gamma_cm-1": [84, 84, 243, 274, 274, 279, 306, 339, 488, 496, 496, 852, 852, 857, 989], "highest_longitudinal_frequency_at_gamma_cm-1": 1010, "frequencies_at_zone_boundary_cm-1": {"q = (0, 0, 1)": [-4, -4, 161, 161, 163, 195, 235, 235, 305, 313, 392, 455, 496, 496, 862, 862, 980, 1025], "q = (1/2, 0, 1/2)": [23, 27, 115, 142, 163, 208, 235, 261, 290, 330, 354, 477, 493, 508, 852, 861, 978, 1015], "q = (1/2, 1/2, 0)": [54, 58, 137, 150, 162, 202, 231, 253, 272, 336, 385, 462, 494, 503, 855, 861, 981, 1019]}, "dispersion_cm-1": {"(ζ, 0, 0)": {"ζ = 0": [0, 0, 0, 84, 89, 243, 274, 279, 303, 306, 339, 488, 496, 505, 852, 857, 989, 1002], "ζ = 1/6*": [-38, 24, 41, 92, 98, 243, 267, 271, 301, 316, 338, 489, 495, 504, 853, 858, 986, 1004], "ζ = 1/4*": [-38, 34, 49, 100, 110, 241, 259, 267, 300, 324, 337, 489, 492, 504, 854, 859, 983, 1006], "ζ = 1/2": [17, 84, 100, 130, 153, 200, 246, 264, 292, 331, 357, 472, 493, 505, 857, 862, 980, 1014], "ζ = 3/4*": [11, 97, 126, 141, 165, 192, 239, 249, 300, 322, 379, 453, 496, 505, 860, 869, 977, 1015], "ζ = 1": [-4, -4, 161, 161, 163, 195, 235, 235, 305, 313, 392, 455, 496, 496, 862, 862, 980, 1025]}, "(ζ, ζ, 0)": {"ζ = 0": [0, 0, 0, 84, 89, 243, 274, 279, 303, 306, 339, 488, 496, 505, 852, 857, 989, 1002], "ζ = 1/12*": [-31, -12, 39, 88, 94, 243, 270, 274, 301, 311, 340, 488, 496, 503, 852, 858, 988, 1004], "ζ = 1/8*": [-30, -16, 48, 93, 100, 242, 266, 272, 300, 316, 340, 488, 495, 502, 852, 858, 986, 1006], "ζ = 1/4*": [-11, 48, 65, 114, 128, 236, 247, 261, 292, 329, 352, 485, 489, 502, 853, 860, 982, 1012], "ζ = 3/8*": [37, 66, 101, 140, 157, 214, 236, 254, 280, 334, 374, 470, 492, 503, 854, 861, 981, 1017], "ζ = 1/2": [54, 58, 137, 150, 162, 202, 231, 253, 272, 336, 385, 462, 494, 503, 855, 861, 981, 1019]}, "(0, 0, ζ)": {"ζ = 0": [0, 0, 0, 84, 84, 274, 274, 279, 285, 306, 348, 490, 496, 496, 852, 852, 989, 1010], "ζ = 1/4*": [28, 28, 57, 93, 93, 269, 269, 269, 285, 311, 352, 486, 496, 496, 853, 853, 987, 1013], "ζ = 1/2*": [33, 33, 106, 120, 120, 243, 257, 257, 294, 314, 366, 474, 496, 496, 857, 857, 983, 1020], "ζ = 3/4*": [20, 20, 143, 148, 148, 214, 243, 243, 302, 314, 384, 462, 496, 496, 860, 860, 981, 1024], "ζ = 1": [-4, -4, 161, 161, 163, 195, 235, 235, 305, 313, 392, 455, 496, 496, 862, 862, 980, 1025]}}, "density_of_states": {"bin_width_cm-1": 100, "percent_of_modes": [13, 16, 21, 11, 11, 5, 0, 0, 11, 6, 6], "percent_imaginary": 1.0}, "mean_frequency_cm-1": null, "zero_point_energy_meV_per_atom": null, "vibrational_entropy_J_per_K_mol_atoms": null, "isochoric_heat_capacity_J_per_K_mol_atoms": null}, "structure": {"cell": {"a": 5.391, "c": 8.034}, "sites": [["Ga", "2a", 0, 0, 0], ["V", "2c", 0, 0.5, 0.25], ["O", "8g", 0.0981, 0.2597, 0.1292]], "relaxed_in": "r²SCAN", "starting_structure": "a calculated one, made by putting other elements into a structure from the Materials Project or the Crystallography Open Database and relaxing it with the learned potential PET-OMat"}, "ground_state": {"method": "r²SCAN", "program": "our DFT code", "energy_above_hull_meV_per_atom": 37, "magnetic_order": "none"}, "notes_on_the_results": {"notes": ["The force constants are from frozen waves at 4 distinct wavevectors, on a superlattice that is at least 10 Å across. One more wave was calculated, where the interpolation was imaginary. 2 further waves were calculated apart, and the interpolation doesn't use them.", "It isn't settled whether any mode is imaginary. The lowest calculated mode is 4i cm⁻¹ at the zone-boundary point q = (0, 0, 1). That mode's stiffness is within the calculation's noise of zero. It has 63% of its kinetic energy on O, 21% on Ga and 16% on V. O moves furthest.", "The sums over the modes don't count as values, since they need every mode to be real, which is in doubt. With every imaginary mode, which is 1.0% of all, taken as a real one of the same size, the sums over the zone give a mean frequency of 409 cm⁻¹, a zero-point energy of 76.0 meV per atom, and at 298 K an entropy of 21.9 and a heat capacity of 17.9 J/(K·mol of atoms). The lowest gap in the spectrum runs from 169 to 186 cm⁻¹.", "The dispersion's lines are in the reciprocal axes of the conventional cell, and run from Γ up to the wave that doubles the primitive cell. A point with * is interpolated, which is least sure for the lowest branches, and can make a real mode imaginary. At ζ = 0 the longitudinal modes have their shift for that direction. A mode with * that lies below the lowest calculated one may be the interpolation's own error. Here the interpolation may well make the lowest modes too soft.", "The remaining notes are on the crystal's structure and ground state.", "The crystal lies 37 meV per atom above another structure of this formula, one built by analogy with a form of InVO₄, in space group Cmcm."]}, "run_times": {"this_property": ["Our DFT code, r²SCAN single point, 74 runs: from 9 s (6 atoms, 128 k-points) to 32 s (24 atoms, 24 k-points) on 4 vCPUs (AMD EPYC), summing to 27 min.", "Our DFT code, r²SCAN single point, 10 runs (36 atoms, 15 k-points): 7 to 17 s each on 16 vCPUs (AMD EPYC), summing to 2.0 min.", "Our DFT code, r²SCAN DFPT permittivity and Born charges with their ground state (6 atoms, 75 k-points, further k-points of its own for the field's response): 13 s on 4 vCPUs (AMD EPYC).", "phonopy, phonon spectrum and thermal properties from given force constants (6 atoms): 3 s on 4 vCPUs (AMD EPYC).", "phonopy, phonon density of states from given force constants (6 atoms): 3 s on 4 vCPUs (AMD EPYC).", "phonopy, phonon dispersion from given force constants (6 atoms): 2 s on 4 vCPUs (AMD EPYC).", "Together these used 2.3 vCPU-hours."]}}